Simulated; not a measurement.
{"formula": "Na2BaCeBr8", "space_group": "P2/m", "property": "relaxed structure and formation energy", "method": {"name": "r²SCAN+rVV10", "program": "dft", "known_error": "On compounds with a large volume per atom in our tests, it missed measured formation enthalpies by 0.06 eV per atom and volumes by 1.7% on average. Its competing phases and elements may have used any of our builds. Put on one zero, their energies agreed within 0.13 meV per atom in nine of ten, but about one magnetic run in fifty ended in another state."}, "notes": ["A learned potential took the relaxation's first steps, and DFT finished it. No distortion of lower symmetry was looked for, except any that an order of spins or orbitals brings, so the crystal may be unstable against one.", "The hull is built from a list of measured and predicted phases of these elements, in the same method. Most of those were relaxed by a learned potential and then loosely by DFT, which in a few left the potential's cell as it was.", "A label such as Br1 counts that element's sites, in the structure's order.", "The formation energy is relative to bcc Na, bcc Ba, fcc Ce and solid Br₂.", "Our list of phases has no other structure of this formula, so none was compared.", "r²SCAN leaves the 4f electron of trivalent Ce at the Fermi level, which can make an insulator a metal. A partly filled 4f shell has several states in r²SCAN, and a calculation can end in one that is up to 0.1 eV per atom above the lowest."], "caution": "Some of these results are doubtful; see the notes after them.", "values": {"formation_energy_eV_per_atom": -1.892, "energy_above_hull_meV_per_atom": 78, "cohesive_energy_eV_per_atom": 3.62, "band_gap_eV": 0.33, "gap_is_direct": true, "least_direct_gap_eV": 0.33, "density_g_per_cm3": 3.8, "volume_Å3_per_atom": 35.04, "magnetic_order": "none", "dimensions_of_bonding": 3, "is_polar": false, "nearest_neighbours_Å": {"Ce–Br": 2.78, "Na–Br": 2.85, "Ba–Br": 3.07}, "neighbours": {"Na": "6 Br (2 at 2.85, 2 at 2.96 and 2 at 3.14 Å) [NaBr₆ octahedron, uneven bonds, angles 78 to 101°]", "Ba": "6 Br (2 at 3.07 and 4 at 3.27 Å) [BaBr₆ octahedron, angles 74 to 106°]", "Ce": "6 Br (2 at 2.78 and 4 at 2.79 Å) [CeBr₆ octahedron]", "Br1": "2 Na at 2.85 Å and 1 Ba at 3.07 Å", "Br2": "1 Ce at 2.78 Å and 2 Na at 3.14 Å", "Br3": "1 Ce at 2.79 Å, 1 Na at 2.96 Å and 1 Ba at 3.27 Å"}, "lowest_mixture_of_other_formulas": [{"formula": "CeBr4", "space_group": "I4_1/a", "share_of_atoms": 0.417, "formation_energy_eV_per_atom": -1.754, "structure_is_by_analogy": true}, {"formula": "NaBr", "space_group": "Fm-3m", "share_of_atoms": 0.333, "formation_energy_eV_per_atom": -1.8, "structure_is_from": "the Materials Project"}, {"formula": "BaBr2", "space_group": "Pnma", "share_of_atoms": 0.25, "formation_energy_eV_per_atom": -2.556, "structure_is_from": "the Materials Project"}], "energy_above_that_mixture_meV_per_atom": 78}, "structure": {"cell": {"a": 6.721, "b": 9.197, "c": 6.803, "beta": 90.79}, "sites": [["Na", "2i", 0, 0.2404, 0], ["Ba", "1g", 0.5, 0, 0.5], ["Ce", "1h", 0.5, 0.5, 0.5], ["Br", "2m", 0.2382, 0, 0.1261], ["Br", "2n", 0.2552, 0.5, 0.1674], ["Br", "4o", 0.2546, 0.2838, 0.6529]], "relaxed_in": "r²SCAN+rVV10", "before_relaxation": {"source": "a calculated one from the Alexandria database", "space_group": "P2/m", "cell": {"a": 6.961, "b": 9.373, "c": 7.101, "beta": 90.9}, "sites": [["Na", "2i", 0, 0.2343, 0], ["Ba", "1g", 0.5, 0, 0.5], ["Ce", "1h", 0.5, 0.5, 0.5], ["Br", "2m", 0.2171, 0, 0.1567], ["Br", "2n", 0.2446, 0.5, 0.1934], ["Br", "4o", 0.2779, 0.2854, 0.668]]}}, "notes_on_the_results": {"notes": ["With a gap as narrow as this crystal's, r²SCAN+rVV10 can put the wrong valley lowest, as it does in Ge.", "Through its 6 Br, Na shares edges with 2 Na, and corners with 4 Ba and 4 Ce. Through its 6 Br, Ba shares edges with 2 Ce, and corners with 8 Na. Through its 6 Br, Ce shares edges with 2 Ba, and corners with 8 Na.", "No moments survive from a start with parallel spins.", "The band gap is direct, at the zone-boundary point k = (0, 0.5, 0). The conduction bands are as low at the zone-boundary point k = (0.5, 0, −0.5), to within 0.01 eV. Here k is in the reciprocal axes of the conventional cell.", "In r²SCAN+rVV10, a gap as narrow as this crystal's is often half the real one, or less.", "Its Ce comes out tetravalent, with no moment, which is doubtful in a compound without N, O, F or Cl: in our tests Ce was trivalent in all 30 such compounds that had a gap and a measured structure, though most of their formulas ask for that. So the real crystal, if it exists, may have moments on Ce, and then a narrower gap or none, whatever the method's usual error."]}, "run_times": {"relaxation_and_ground_state": ["The learned potential PET-MAD, first guess at the structure, which DFT may not use (12 atoms): 11 s on 4 vCPUs (AMD EPYC).", "r²SCAN+rVV10 single point, 2 runs (12 atoms): 11 s (36 k-points, light settings) and 30 s (24 k-points, spin-polarised) on 4 vCPUs (Intel Xeon).", "r²SCAN+rVV10 single point (12 atoms, 128 k-points): 20 s on 16 vCPUs (Intel Xeon).", "r²SCAN+rVV10 relaxation, 2 runs (12 atoms): 19 s (45 k-points, 8 steps) and 25 s (96 k-points, 2 steps) on 16 vCPUs (Intel Xeon).", "r²SCAN+rVV10 single point (12 atoms, 36 k-points, spin-polarised, light settings): 10 s on 16 vCPUs (AMD EPYC).", "r²SCAN+rVV10 single point with band energies, 2 runs (12 atoms, 60 k-points): 6 s (bands at 10 k-points) and 14 s (bands at 87 k-points) on 16 vCPUs (Intel Xeon).", "Together these used 29 vCPU-minutes."]}}